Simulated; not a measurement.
{"formula": "Ti8ZnBi2", "space_group": "C2/m", "property": "magnetic ground state among collinear orders", "method": {"name": "r²SCAN", "program": "dft", "known_error": "On metals with no moment on V to Ni or in an f shell in our tests, it told rightly whether a magnet has a net moment or is an antiferromagnet in 4 of 7, gave moments to 7 of 18 that have no magnetic order, and made weak magnets' moments several times too large. Its competing phases and elements may have used any of our builds. Put on one zero, their energies agreed within 0.13 meV per atom in nine of ten, but about one magnetic run in fifty ended in another state."}, "notes": ["The moments are spins alone, and a site's is that within a sphere whose radius is about 0.4 of its atom's shortest bond.", "A label such as Ti1 counts that element's sites, in the structure's order.", "The values with spin–orbit coupling rest on a further run, with no atom moved and the spins started along c. All the others leave it out.", "r²SCAN can give a metal moments that are too large, or that the real one lacks, and can choose the wrong order."], "caution": "Some of these results are doubtful; see the notes after them.", "structure": {"cell": {"a": 15.955, "b": 3.84, "c": 7.102, "beta": 110.06}, "sites": [["Ti", "4i", 0.0759, 0, 0.4429], ["Ti", "4i", 0.1717, 0, 0.926], ["Ti", "4i", 0.366, 0, 0.8026], ["Ti", "4i", 0.4592, 0, 0.2424], ["Zn", "2a", 0, 0, 0], ["Bi", "4i", 0.2907, 0, 0.3386]], "relaxed_in": "r²SCAN", "starting_structure": "a calculated one from the Alexandria database"}, "values": {"magnetic_order": "antiferromagnetic", "kind_of_order_is_decided_in_this_method": true, "net_moment_μB_per_formula_unit": 0.0, "site_moments_μB": {"Ti1": [0.06, -0.06], "Ti2": [0.46, -0.46], "Ti3": [0.94, -0.94], "Ti4": [0.7, -0.7]}, "with_spin_orbit": {"sizes_of_spin_moments_μB": {"Ti": {"from": 0.05, "to": 0.94}}}, "without_it_on_the_same_k_points": {"sizes_of_spin_moments_μB": {"Ti": {"from": 0.05, "to": 0.94}}}, "list_of_orders": [{"order": "the ground state's order (spins opposed in half of the Ti2–Ti4 pairs at 2.78 Å, all of the Ti3–Ti4 pairs at 2.89 Å, all of the Ti4–Ti4 pairs at 3.44 Å and all of the Ti2–Ti3 pairs at 3.50 Å)", "energy_meV_per_magnetic_atom": -19.8}, {"order": "spins opposed in half of the Ti2–Ti4 pairs at 2.78 Å, all of the Ti3–Ti4 pairs at 2.89 Å, none of the Ti4–Ti4 pairs at 3.44 Å and all of the Ti2–Ti3 pairs at 3.50 Å", "energy_meV_per_magnetic_atom": -15.9}, {"order": "spins opposed in half of the Ti2–Ti4 pairs at 2.78 Å, all of the Ti3–Ti4 pairs at 2.89 Å, all of the Ti4–Ti4 pairs at 3.44 Å and none of the Ti2–Ti3 pairs at 3.50 Å", "energy_meV_per_magnetic_atom": -14.3}, {"order": "spins opposed in all of the Ti2–Ti4 pairs at 2.78 Å, all of the Ti3–Ti4 pairs at 2.89 Å, none of the Ti4–Ti4 pairs at 3.44 Å and none of the Ti2–Ti3 pairs at 3.50 Å", "energy_meV_per_magnetic_atom": 0}]}, "ground_state": {"method": "r²SCAN", "program": "dft", "energy_above_hull_meV_per_atom": 62}, "notes_on_the_results": {"notes": ["By their coarse meshes of k-points, the list's energies can be several meV off.", "Spins are opposed in all of the Ti3–Ti4 pairs at 2.91 Å and in all at 2.96 Å.", "This is the lowest state found from 41 collinear starts. The list's distances and energies, per magnetic atom, are from rougher runs with fewer k-points, on the structure relaxed from parallel spins. With the two compared states relaxed and with the full k-points, this state lies 22 meV per magnetic atom below the state that parallel spins led to. Some spins of a parallel start turned over by themselves, so there is no relaxed parallel state to compare with. The list leaves out further states, from −2.1 up. The atoms that count as magnetic here are half of the Ti.", "In its magnetic order, a distortion strains the crystal by up to 0.3% and shifts atoms by up to 0.01 Å, which is averaged out in the structure that is given."]}}